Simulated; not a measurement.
{"formula": "SrSnSe2", "space_group": "Cm", "property": "effective masses", "method": {"name": "r²SCAN+rVV10 without spin–orbit coupling or phonons, as the bare bands' conductivity masses, averaged over each edge's carriers at 300 K", "program": "The DFT code and BoltzTraP2 26.3.1", "known_error": "In our tests against HSE06 with spin–orbit coupling, r²SCAN's mean masses were 8% off for the electrons of 12 semiconductors and 13% off for the holes of nine, which were mostly too light."}, "notes": ["A carrier's mass is the harmonic mean over directions.", "The distance to the next band is the least at one k-point, among the states within 0.1 eV of the edge.", "Spin–orbit coupling on its heavy atoms can change the masses markedly.", "Coordinates of k are in the reciprocal axes of the conventional cell."], "caution": "The crystal's structure or ground state is in some doubt; see the notes after the results.", "values": {"electron_mass_mₑ": 0.2, "electron_masses_by_direction_mₑ": {"along b": 0.11, "along a": 0.21, "along c": 0.97}, "electron_density_of_states_mass_mₑ": 0.51, "effective_density_of_conduction_states_at_300_K_per_cm3": 9.3e+18, "conduction_bottom_at": "zone-boundary point k = (0.5, 0.5, 0.5)", "distance_to_the_next_conduction_band_eV": 0.37, "hole_mass_mₑ": 0.15, "hole_masses_by_direction_mₑ": {"along b": 0.11, "at 18° from the normal to the ab plane": 0.17, "at 18° from a": 0.21}, "hole_density_of_states_mass_mₑ": 0.24, "effective_density_of_valence_states_at_300_K_per_cm3": 2.9e+18, "valence_top_at": "zone-boundary point k = (0.5, 0.5, 0.5)", "distance_to_the_next_valence_band_eV": 2.13}, "structure": {"cell": {"a": 6.189, "b": 6.137, "c": 6.192, "beta": 89.62}, "sites": [["Sr", "2a", 0, 0, 0], ["Sn", "2a", 0.4827, 0, 0.5201], ["Se", "2a", 0.0305, 0, 0.5023], ["Se", "2a", 0.4986, 0, 0.9703]], "relaxed_in": "r²SCAN+rVV10", "starting_structure": "a calculated one from the Alexandria database"}, "ground_state": {"method": "r²SCAN+rVV10", "program": "dft", "energy_above_hull_meV_per_atom": 18, "magnetic_order": "none"}, "notes_on_the_results": {"notes": ["The remaining notes are on the crystal's structure and ground state.", "At its size, the gap in r²SCAN+rVV10 is typically 20 to 40% too narrow, by our tests, and can be under half the real one."]}, "run_times": {"this_property": ["r²SCAN+rVV10 single point with band energies, 2 runs (4 atoms, 192 k-points): 17 s (bands at 141 k-points) and 17 s (bands at 268 k-points) on 4 vCPUs (AMD EPYC).", "r²SCAN+rVV10 single point with band energies, 3 runs (4 atoms, 192 k-points): from 6 s to 8 s (both of those: bands at 320 k-points) on 16 vCPUs (AMD EPYC), summing to 22 s.", "BoltzTraP2, band interpolation and Boltzmann transport (4 atoms, 3 bands, 680 irreducible k-points): 10 s on 4 vCPUs (AMD EPYC).", "Together these used 8.8 vCPU-minutes."]}}